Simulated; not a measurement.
{"formula": "GdInTeSe", "space_group": "R3m", "property": "magnetocrystalline anisotropy and orbital moments", "method": {"name": "r²SCAN with spin–orbit coupling, in the projected form, by second variation, and then self-consistently", "program": "dft", "known_error": "On insulators of Gd and Eu in our tests, the results that passed our checks missed the measured anisotropy by up to 0.4 meV for each such atom. r²SCAN has no unique form for spins that can tilt. On 60 random magnets with small cells, in the DFT code but with older PAW data and coarser k-meshes, the spin–orbit part in its multicollinear form, which we trust less, differed from the projected form's by a median of 21%, and had the other sign for 6."}, "notes": ["These values belong to the calculated collinear order, which may well not be the real one, and another order would have others.", "A half-filled f shell has next to no orbital moment, so its own anisotropy is small. In our tests on gadolinium and on compounds of it and of europium, the results that passed our checks missed the measured anisotropy by up to 0.4 meV for each such atom in insulators, in r²SCAN, and by up to 1.8 in metals, in PBEsol.", "The anisotropy is for 0 K, and includes the dipolar energy. We haven't tested the orbital moments against measurements.", "The remaining notes are on the crystal's structure and ground state.", "Without spin–orbit coupling, a narrow gap in r²SCAN+rVV10 of a compound of Sb, Te, Hg or Tl can be too wide as well as too narrow.", "r²SCAN+rVV10 can choose the wrong magnetic order, or give one to a crystal that really has none."], "values": {"anisotropy_constant_MJ_per_m3": 0.088, "anisotropy_energy_meV_per_magnetic_atom": 0.068, "easy_axis": "[2 1 −4]", "hard_axis": "[1 0.50 0.01]", "direction_is_clear_of_the_known_error": false, "orbital_moments_μB": {"spins along [2 1 −4]": {"Gd": 0.025}, "spins along b": {"Gd": 0.022}}}, "structure": {"cell": {"a": 4.28, "c": 23.562}, "sites": [["Gd", "3a", 0, 0, 0], ["In", "3a", 0, 0, 0.4934], ["Te", "3a", 0, 0, 0.2526], ["Se", "3a", 0, 0, 0.73]], "relaxed_in": "r²SCAN+rVV10", "starting_structure": "a calculated one from the Open Quantum Materials Database"}, "ground_state": {"method": "r²SCAN+rVV10", "program": "dft", "energy_above_hull_meV_per_atom": 71, "magnetic_order": "antiferromagnetic"}, "notes_on_the_results": {"notes": ["In the calculated order, spins are opposed in 2/3 of the Gd–Gd pairs at 4.28 Å. The real crystal's pattern can be another.", "Spin–orbit coupling is added to the collinear state by second variation, and then self-consistently. In r²SCAN the spin moments within atomic spheres are Gd ±7.00 μB. Without spin–orbit coupling, and on a rough k-mesh, the gap is about 0.6 eV. With the coupling, the narrowest in the self-consistent runs is 0.55 eV.", "The easiest direction comes out as [2 1 −4]. Spins along b cost 0.068 meV per magnetic atom more, and along [1 0.50 0.01], the hardest, 0.328. The barrier between the first two is K = 0.088 MJ/m³. K is less than semilocal functionals can miss by for half-filled f shells, so which direction is easier isn't settled. The order has less symmetry than the crystal, and this is for the domain whose spins are reversed by the shortest step along [110] and kept by that along b.", "In meV per magnetic atom, the energy along b less that along [2 1 −4] is made of +0.116 from spin–orbit coupling in second variation, −0.009 from making it self-consistent and −0.039 from the dipolar fields between the atoms (without a sample's shape). Half the change in each element's spin–orbit energy is Gd +0.131, In −0.001, Te −0.028, Se +0.019. That splits what two elements cause together equally between them, and would add up to the first part if second order were exact.", "Orbital moments are means over a site's atoms, projected on orthogonalised (Löwdin) atomic orbitals, in second variation, and positive where parallel to the atom's spin.", "The dipolar part is summed over the spin density of the run without spin–orbit coupling. It leaves out each atom's field on itself, taking an atom to be all the points that lie nearest to it. With touching spheres as the atoms, it would be −0.038 meV per magnetic atom, in place of −0.039.", "In its projected form, r²SCAN sees the spin density only along the direction that is being tested, so a tilt of the spins away from that direction has no exchange field.", "The finest k-mesh has 640 points, with a smearing of 0.05 eV. The directions are compared by their free energies at that smearing. The PAW data and the cutoff, of 495 eV, are the defaults of the DFT code."]}, "run_times": {"this_property": ["r²SCAN single point (8 atoms, 80 k-points, spin-polarised): 10 s on 16 vCPUs (Intel Xeon).", "NumPy and SciPy, dipolar sum over the spin density: 2 s on 16 vCPUs (Intel Xeon).", "r²SCAN single point with force-theorem magnetic anisotropy, continued from the converged state, 2 runs (8 atoms, 80 k-points, spin-polarised): 2.5 min (640-point k-mesh for the non-self-consistent bands) and 4.3 min on 16 vCPUs (Intel Xeon).", "r²SCAN+SOC single point, 4 runs (8 atoms, 640 k-points, non-collinear): 96 s to 2.2 min each on 16 vCPUs (Intel Xeon), summing to 7.5 min.", "Together these used 3.9 vCPU-hours."]}}